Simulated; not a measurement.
{"property": "binding of a point defect to a dislocation", "host": "Ge", "host_structure": "diamond-cubic", "dislocation": "perfect screw dislocation", "burgers_vector": "1/2⟨110⟩, 4.02 Å long", "line": "⟨110⟩", "form": "glide set, reconstructed with a double period, which in r²SCAN lies 0.06 eV/Å above the lowest form found", "defect": "Zn in place of Ge", "series": ["Substitutes for Ge, and its vacancy, at the perfect screw dislocation (glide set) in Ge, by defect", "Zn in place of Ge at the dislocations of Ge, by dislocation", "Substitutional Zn at the perfect screw dislocation (glide set) in diamond-cubic elements, by host"], "definition": "The defect's energy in the perfect crystal less that at its best place found at the core, each over the same cell without it, so that a positive value means attraction. The defect is defined by the atoms added and removed, and may take any shape. The main value has the Fermi level 48% of the way up each method's own gap, which is about as near to the middle as the clean cores stay neutral in HSE06, and on each side the charge that HSE06 makes stable there, among those found. The cores' own bands keep their filling.", "cell": "A periodic cell of 576 atoms, 16.1 Å long along the line, has two straight dislocations of opposite sign. Each lies 20 Å from the nearest other, and the cell was strained to cancel its mean stress, except along the line. They were begun undissociated, and the cell is too small for widely split partials. One dislocation takes the defect.", "method": "Plane-wave PAW DFT in our DFT code, at 0 K, with no vibrations or spin–orbit coupling. Every run has a cutoff of 330 eV (the middle of its fade, and below the program's default for many elements), with our DFT code's larger frozen core for Ge, and Gaussian smearing of 0.01 eV. r²SCAN relaxed the structures, at its own lattice. The values in HSE06 and a dielectric-dependent r²SCAN hybrid (5.6% exact exchange, which is 1/ε∞ in r²SCAN) are single points on those. Each supercell's energy follows our DFT code's search for lower electronic states, magnetic ones included. The reference is a perfect supercell of 576 atoms with the same length along the line. Forces are under 0.02 eV/Å, at the k-point (¼, ¼, ¼). Charged cells have Kumagai and Oba's correction, with r²SCAN's static permittivity (a mean of 17.7), and the two cells are aligned by the potential at the atoms farthest from the cores. A charge counts only where our own test finds its carriers bound to the defect, and not spread through the cell or along a core. A carrier that only a hybrid's own relaxation would trap is missed.", "search": "At the core the learned potential PET-MAD made 63 relaxations, from unlike sites and from random leaps. At each charge of the main search another learned potential relaxed 43 starts. DFT relaxed 24 structures: the lowest of those and some sites picked for their strain or bonding, and at other charges its own lowest and some with a bond opened. The perfect crystal was searched likewise, with 4 in DFT.", "known_errors": "This kind of calculation missed its small check against measurements. In Si, r²SCAN binds neutral O 44% and neutral B 90% more strongly than measured, and neutral Au 53% more weakly, though measurements average over sites. A weaker check of sites, mostly against images of nitride alloys, passed with 9 of 10: in eight cases in GaN, AlN and diamond (four from one experiment) r²SCAN puts the solute on the observed side of the core, as its size alone would, and in GaN it picks the dislocation that gathers more Al, but not the one that gathers more Mg. Binding energies in other hosts, and the charge levels, are unchecked. In 15 repeats, a cell with 1.8 times the atoms changed r²SCAN's binding by 0.025 eV (3%) on average, and by up to 0.08 eV (20%) for a charged dopant in GaAs. In 5, a longer line changed it by 0.016 eV (1%) on average. In 29 random cases, two searches from different seeds, one twice as wide and neither with exchanges of atoms, gave main values within 0.05 eV in 25. For a vacancy and an interstitial in SiC they differed by 0.6 and 0.7 eV (19 and 66%). In 6 cases the energy at some charge differed by over 0.1 eV, so the other charges and the levels are less sure. On 67 bindings in 14 semiconductors, r²SCAN in VASP differed by 0.024 eV (2%) on average, and at most by 0.18 eV (43%), for Cu in InP. That leaves out five in which VASP ended in another spin state, and those in which it gave no value. In 58 tests of r²SCAN, PBEsol and RPBE on small cells, these settings gave forces within 0.5% of those at 600 eV with the default cores.", "doubts": ["Some of these results are doubtful; see the notes after them."], "charge": {"at_the_core": -2, "in_the_perfect_crystal": -2}, "binding_energy_eV": {"r²SCAN": 0.39, "HSE06": 0.4, "dielectric-dependent r²SCAN hybrid": 0.39}, "agreement": "All find attraction. They span 0.01 eV, or 3% of their mean size.", "by_charge": {"+2": {"r²SCAN at the core": "leaves holes in a band", "r²SCAN in the perfect crystal": "not calculated"}, "0": {"r²SCAN at the core": "4 Ge at 2.42–2.51 Å, 0.0 μB", "r²SCAN in the perfect crystal": "leaves holes in a band"}, "−1": {"r²SCAN at the core": "4 Ge at 2.41–2.45 Å, 1.0 μB", "r²SCAN in the perfect crystal": "leaves holes in a band"}, "−2": {"r²SCAN at the core": "4 Ge at 2.41–2.44 Å, 0.0 μB", "r²SCAN in the perfect crystal": "4 Ge at 2.38 Å, 0.0 μB", "binding_eV": {"r²SCAN": 0.39, "HSE06": 0.4}}}, "charge_levels": {"about": "Transitions between the charges that count, in eV above the perfect crystal's valence edge, so with no shallow, hydrogen-like ones. HSE06 has only the charges that r²SCAN makes stable in or near its gap, at the core or in the crystal. The core's are given only within the window in which the clean core stays neutral, as judged by the clean array's bands and by opening a bond to trap two carriers.", "r²SCAN": {"crystal's_gap": 0.34, "in_the_perfect_crystal": "none found", "window": [0.05, 0.15], "at_the_core": {"0/−1": 0.1}, "binding_eV_with_the_Fermi_level_at_the_window's_ends": [0.57, 0.42]}, "HSE06": {"crystal's_gap": 0.77, "in_the_perfect_crystal": "none found", "window": [0.17, 0.42], "at_the_core": {"0/−1": 0.22, "−1/−2": 0.3}, "binding_eV_with_the_Fermi_level_at_the_window's_ends": [0.58, 0.4]}}, "structures_in_r²SCAN": {"about": "Of the main states. Atoms are given in Å from the guest, with z along the line, and at the core y normal to {111}. The crystal's nearest neighbours are 2.46 Å apart. A Löwdin charge depends on its basis, and suits only a comparison of the two places.", "clean_core": {"period_ang": 8.03, "in_8.03_ang_of_line": {"rings_of_3_4_5_or_7_atoms": {"5": 4, "7": 8}, "atoms_without_their_four_usual_neighbours": {}}, "shortest_and_longest_bonds_ang": {"Ge–Ge": [2.4, 2.64]}, "least_and_greatest_bond_angle_deg": [92, 126]}, "at_the_core": {"ang_from_the_core's_middle": 4.1, "clean_site's_Voronoi_volume_percent_over_the_crystal's": 1.6, "clean_site's_neighbours": {"Ge": 4}, "electron's_potential_energy_at_the_clean_site_over_the_far_atoms'_eV": -0.08, "nearest_atoms": "4 Ge at 2.41–2.44 Å", "ang_off_its_site": 0.06, "host_atoms_that_moved_over_0.3_bonds": 0, "Lowdin_charge_e": 1.26, "moment_added_to_the_cell_muB": 0.0, "charge_correction_eV": 0.15, "atoms": ["Zn 0.00 0.00 0.00", "Ge 2.27 0.82 0.08", "Ge 0.16 -2.38 -0.40", "Ge -1.16 0.67 -2.02", "Ge -0.96 0.91 2.05", "Ge -1.20 3.15 -1.39", "Ge 1.30 -3.27 1.60", "Ge -2.14 -3.21 -0.63", "Ge -3.16 -0.06 2.38", "Ge 0.19 0.04 3.99", "Ge 0.18 -0.01 -4.00", "Ge 2.32 3.27 0.45", "Ge 3.56 0.03 -1.91", "Ge 3.58 0.05 1.99", "Ge 1.31 -3.31 -2.35", "Ge -3.30 -2.38 1.40", "Ge 0.16 -2.43 3.63", "Ge -1.23 3.27 2.69"]}, "in_the_perfect_crystal": {"nearest_atoms": "4 Ge at 2.38 Å", "ang_off_its_site": 0.0, "host_atoms_that_moved_over_0.3_bonds": 0, "Lowdin_charge_e": 1.28, "moment_added_to_the_cell_muB": 0.0, "charge_correction_eV": 0.17, "atoms": ["Zn 0.00 0.00 0.00", "Ge 1.13 -0.80 1.94", "Ge 1.13 -0.80 -1.94", "Ge 0.00 2.38 0.00", "Ge -2.25 -0.80 0.00", "Ge 0.04 -0.03 3.99", "Ge 0.04 -0.02 -3.99", "Ge 2.28 3.29 0.00", "Ge -1.14 3.29 1.97", "Ge -3.48 -0.02 -1.97", "Ge -3.48 -0.02 1.97", "Ge -2.34 -3.24 0.00", "Ge -1.14 3.29 -1.97", "Ge 3.45 -0.03 2.03", "Ge 1.17 -3.24 2.03", "Ge 3.45 -0.03 -2.03", "Ge 1.17 -3.24 -2.03"]}}, "notes_on_the_results": {"doubts": ["In r²SCAN the clean cell would itself take up charge at that Fermi level, so the neutral line isn't the true reference there.", "Our DFT code warned of gap_may_close in HSE06 and the dielectric-dependent r²SCAN hybrid."]}, "run_times": ["r²SCAN relaxation of the host alone in the dipole's cell, with a search for lower electronic states, in our DFT code (576 atoms): 391 s on 32 vCPUs (AMD EPYC).", "a search of a defect's sites and shapes, with the learned potential PET-MAD, 2 runs (576 atoms): 166 to 197 s each on 16 vCPUs (AMD EPYC, Intel Xeon).", "r²SCAN relaxation of the defect in the dipole's cell, with a search for lower electronic states, in our DFT code, 24 runs (576 atoms): 30 to 73 s each on one H100.", "relaxations with a learned potential, and not DFT, 8 runs (576 atoms): 4 to 7 s each on one shared H100.", "HSE06 single point of the defect in the dipole's cell, with a search for lower electronic states, in our DFT code, 3 runs (576 atoms): 52 to 60 s each on one H100.", "HSE06 single point of the host alone in the dipole's cell, with a search for lower electronic states, in our DFT code (576 atoms): 47 s on one H200.", "r²SCAN relaxation of carriers that the clean core traps, in the dipole's cell, with a search for lower electronic states, in our DFT code, 2 runs (576 atoms): 489 to 642 s each on 32 vCPUs (AMD EPYC).", "dielectric-dependent r²SCAN hybrid single point of the defect in the dipole's cell, with a search for lower electronic states, in our DFT code (576 atoms): 68 s on one H100.", "dielectric-dependent r²SCAN hybrid single point of the host alone in the dipole's cell, with a search for lower electronic states, in our DFT code (576 atoms): 63 s on one H100.", "r²SCAN relaxation of the host alone in the perfect supercell, with a search for lower electronic states, in our DFT code (576 atoms): 359 s on 32 vCPUs (AMD EPYC).", "r²SCAN relaxation of the defect in the perfect supercell, with a search for lower electronic states, in our DFT code, 4 runs (576 atoms): 476 to 1,171 s each on 32 vCPUs (AMD EPYC).", "HSE06 single point of the defect in the perfect supercell, with a search for lower electronic states, in our DFT code (576 atoms): 49 s on one H100.", "HSE06 single point of the host alone in the perfect supercell, with a search for lower electronic states, in our DFT code (576 atoms): 46 s on one H200.", "dielectric-dependent r²SCAN hybrid single point of the defect in the perfect supercell, with a search for lower electronic states, in our DFT code (576 atoms): 64 s on one H100.", "dielectric-dependent r²SCAN hybrid single point of the host alone in the perfect supercell, with a search for lower electronic states, in our DFT code (576 atoms): 62 s on one H200."]}